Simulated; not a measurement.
{"formula": "MgPd3H", "space_group": "Pm-3m", "property": "relaxed structure and formation energy", "method": {"name": "r²SCAN", "program": "dft", "known_error": "On compounds other than oxides and halides in our tests, it missed measured formation enthalpies by 0.06 eV per atom and volumes by 1.6% on average. Its competing phases and elements may have used any of our builds. Put on one zero, their energies agreed within 0.13 meV per atom in nine of ten, but about one magnetic run in fifty ended in another state."}, "notes": ["A learned potential took the relaxation's first steps, and DFT finished it. No distortion of lower symmetry was looked for, except any that an order of spins or orbitals brings, so the crystal may be unstable against one.", "The hull is built from a list of measured and predicted phases of these elements, in the same method. Most of those were relaxed by a learned potential and then loosely by DFT, which in a few left the potential's cell as it was.", "In our tests the cohesive energies of 22 transition metals missed by 0.4 eV per atom on average, and a compound carries its elements' errors in proportion.", "The states at the Fermi level are averaged over about 0.1 eV.", "The formation energy leaves out zero-point energy, which matters with so much hydrogen.", "The formation energy is relative to hcp Mg, fcc Pd (ferromagnetic in r²SCAN, unlike the real metal; the moments lower that metal by about 10 meV per Pd atom) and H₂ molecules.", "Our list of phases has no other structure of this formula, so none was compared."], "values": {"formation_energy_eV_per_atom": -0.45, "energy_above_hull_meV_per_atom": 0, "cohesive_energy_eV_per_atom": 3.72, "band_gap_eV": 0.0, "states_at_fermi_level_per_eV_per_atom": 0.65, "unenhanced_sommerfeld_coefficient_mJ_per_K2_per_mol_of_atoms": 1.52, "density_g_per_cm3": 9.01, "volume_Å3_per_atom": 12.7, "magnetic_order": "none", "dimensions_of_bonding": 3, "is_polar": false, "nearest_neighbours_Å": {"Pd–H": 1.99, "Mg–Pd": 2.82}, "neighbours": {"Mg": "12 Pd at 2.82 Å [cuboctahedron]", "Pd": "2 H at 1.99 Å (180° apart), 4 Mg at 2.82 Å and 8 Pd at 2.82 Å", "H": "6 Pd at 1.99 Å [HPd₆ octahedron]"}, "shortest_distances_of_other_pairs_Å": {"Mg–Mg": 3.99}, "lowest_mixture_of_other_formulas": [{"formula": "Mg2Pd6H", "space_group": "Fm-3m", "share_of_atoms": 0.6, "formation_energy_eV_per_atom": -0.455, "structure_is_from": "Alexandria"}, {"formula": "MgPd3H2", "space_group": "I4/mmm", "share_of_atoms": 0.4, "formation_energy_eV_per_atom": -0.383, "structure_is_from": "Alexandria"}], "energy_above_that_mixture_meV_per_atom": -24}, "structure": {"cell": {"a": 3.99}, "sites": [["Mg", "1a", 0, 0, 0], ["Pd", "3c", 0, 0.5, 0.5], ["H", "1b", 0.5, 0.5, 0.5]], "relaxed_in": "r²SCAN", "before_relaxation": {"source": "a calculated one, made by putting other elements into a structure from the Materials Project or the Crystallography Open Database and relaxing it with the learned potential PET-OMat", "space_group": "Pm-3m", "cell": {"a": 4.024}, "sites": [["Mg", "1a", 0, 0, 0], ["Pd", "3c", 0, 0.5, 0.5], ["H", "1b", 0.5, 0.5, 0.5]]}}, "notes_on_the_results": {"notes": ["The relaxed crystal is itself among the listed phases, one from Alexandria.", "No lower state came from starting with parallel spins."]}, "run_times": {"relaxation_and_ground_state": ["The learned potential PET-MAD, first guess at the structure, which DFT may not use (5 atoms): 9 s on 4 vCPUs (AMD EPYC).", "r²SCAN single point, 5 runs (5 atoms): from 3 s (500 k-points, light settings) to 9 s (500 k-points, spin-polarised, light settings) on 4 vCPUs (Intel Xeon), summing to 28 s.", "r²SCAN relaxation (5 atoms, 686 k-points, 4 steps): 6 s on 4 vCPUs (Intel Xeon).", "r²SCAN single point with band energies (5 atoms, 686 k-points, bands at 140 k-points): 14 s on 4 vCPUs (Intel Xeon).", "Together these used 3.8 vCPU-minutes."]}}